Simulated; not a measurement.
{"material": "amorphous B₀.₇Ba₀.₃O₁.₃₅ on GaN", "family": "amorphous insulators on GaN and silicon carbide", "design": {"channel": "GaN", "host": "B", "guest": "Ba", "share": 0.3, "nitrogen": 0}, "what": "one cell of amorphous B₀.₇Ba₀.₃O₁.₃₅", "formula": "Ba15B34O66", "method": "Quenched from the melt with the learned potential PET-MAD, which also gave the vibrations, and relaxed with its cell in r²SCAN (our DFT code). The gap with vibrations is from one snapshot, so its difference from the gap at rest is noisy. A gap is at Γ. It passes over one filled level for every 20 anions, and up to as many empty ones that are spread over fewer than ten atoms. The optical permittivity is from r²SCAN in VASP.", "check_against_measurements": {"summary": "Barriers for holes were compared with 18 photoemission values from three groups, mostly of simple oxides on GaN. A change of insulator within one group's values was 0.63 eV off, against 1.03 eV for predicting no change, but among the metal oxides alone it was hardly better than predicting no change. Barriers for electrons failed the same check (1.6 eV off, no better than no change), and oxynitrides, the interface's own dipole and the other properties are unchecked.", "properties": {"barrier for holes": {"bar": "missed, with an error in a change of 0.63 eV, where 0.5 was allowed and predicting no change gives 1.03", "least_change_taken_as_resolved": "0.65 eV"}}, "failed": {"barrier for electrons": "an error in a change of 1.63 eV, against a bar of 0.50 and 1.60 for predicting no change"}}, "known_limit": "Against 12 measured cases on GaN and SiC, ten of this method's conduction edges were within about 0.8 eV, as often high as low. MgO's was about 3 eV too low, and that of an oxide of Al and Ti 1.5 eV too high. So a change in the barrier for electrons between insulators was no better than predicting none.", "caveats": ["By our own rule, a cell is partly crystallised if its cations' strongest Bragg peak is over half a perfect crystal's. Glassy ones have 0.15 to 0.4 of it, and some lie between.", "The hybrid's gaps of these glasses can miss those of real films by about 2 eV either way. Silica's is 9.9 eV against a measured 8.9 (Afanas'ev and Stesmans, 2000), and MgO's barriers on GaN are 2.3 eV for holes and 0.1 for electrons, against a measured 1.2 and 2.8 (Supardan and colleagues, 2019)."], "quench_ps": 13.8, "partly_crystallised": false, "density_g_cm3": 2.984, "optical_permittivity_zz": 2.322, "gap_ev": {"r2scan": 4.48, "hse06": 5.482, "dielectric_dependent_pbe0": 7.842, "dielectric_dependent_pbe0_with_vibrations": 7.295}, "cations": {"B": {"anions_around": 2.618, "median_bond_angstrom": 1.348}, "Ba": {"anions_around": 7.267, "median_bond_angstrom": 2.765}}, "largest_force_left_ev_angstrom": 0.16, "structure_from_learned_potential": {"lattice_angstrom": [[13.183, 0.0, 0.0], [0.0, 13.183, 0.0], [0.0, 0.0, 13.183]], "sites_fractional": [["B", 0.8122, 0.2342, 0.2663], ["O", 0.6674, 0.6699, 0.0334], ["O", 0.4528, 0.4373, 0.8755], ["O", 0.7894, 0.4993, 0.722], ["O", 0.0493, 0.9983, 0.4493], ["O", 0.6111, 0.123, 0.8289], ["B", 0.3354, 0.5036, 0.3093], ["B", 0.4466, 0.4115, 0.1982], ["O", 0.9865, 0.1286, 0.9138], ["Ba", 0.6356, 0.2506, 0.6837], ["O", 0.3286, 0.6993, 0.0837], ["O", 0.7697, 0.3694, 0.5927], ["Ba", 0.2581, 0.9494, 0.4573], ["Ba", 0.9229, 0.3368, 0.4614], ["Ba", 0.1932, 0.7149, 0.2348], ["O", 0.2695, 0.515, 0.2283], ["O", 0.5228, 0.4725, 0.7111], ["Ba", 0.9798, 0.6376, 0.5257], ["Ba", 0.8663, 0.9615, 0.3357], ["O", 0.08, 0.8055, 0.9083], ["B", 0.0905, 0.4889, 0.4019], ["B", 0.3194, 0.7145, 0.99], ["O", 0.5413, 0.3762, 0.1841], ["O", 0.9027, 0.8053, 0.6061], ["B", 0.0236, 0.2135, 0.9334], ["B", 0.4374, 0.452, 0.7704], ["O", 0.2318, 0.0455, 0.6555], ["O", 0.8097, 0.7915, 0.029], ["O", 0.0474, 0.9372, 0.0867], ["O", 0.6774, 0.0035, 0.4023], ["O", 0.5532, 0.5443, 0.9765], ["O", 0.0898, 0.6894, 0.059], ["Ba", 0.2148, 0.8738, 0.7734], ["O", 0.3079, 0.8864, 0.2542], ["B", 0.7893, 0.4668, 0.6128], ["B", 0.6396, 0.5714, 0.0274], ["O", 0.6489, 0.1573, 0.5119], ["O", 0.1164, 0.4968, 0.8386], ["O", 0.8523, 0.4578, 0.8946], ["B", 0.0401, 0.8948, 0.1711], ["B", 0.0854, 0.75, 0.9853], ["O", 0.2124, 0.4581, 0.0638], ["B", 0.5275, 0.4452, 0.6038], ["O", 0.5803, 0.7921, 0.5244], ["O", 0.699, 0.4954, 0.0684], ["O", 0.5486, 0.3613, 0.002], ["B", 0.2817, 0.4625, 0.1347], ["B", 0.0214, 0.0792, 0.4929], ["O", 0.062, 0.2999, 0.9506], ["O", 0.6132, 0.005, 0.9788], ["B", 0.8382, 0.3337, 0.101], ["B", 0.9515, 0.8574, 0.67], ["B", 0.5155, 0.8558, 0.4956], ["B", 0.7971, 0.5179, 0.0952], ["O", 0.8145, 0.3062, 0.0013], ["B", 0.2303, 0.1399, 0.6722], ["O", 0.3756, 0.4137, 0.1229], ["O", 0.3238, 0.7408, 0.8984], ["B", 0.6125, 0.0665, 0.9048], ["B", 0.7649, 0.7008, 0.0817], ["B", 0.7014, 0.8478, 0.7997], ["O", 0.448, 0.9177, 0.4698], ["B", 0.2374, 0.6082, 0.4384], ["O", 0.9877, 0.1601, 0.529], ["O", 0.2339, 0.6121, 0.5511], ["O", 0.3391, 0.1312, 0.415], ["O", 0.6224, 0.2348, 0.1075], ["O", 0.2551, 0.7234, 0.4309], ["O", 0.4689, 0.9192, 0.1561], ["O", 0.0351, 0.8513, 0.2565], ["O", 0.7776, 0.904, 0.7977], ["O", 0.3228, 0.1505, 0.9102], ["O", 0.9891, 0.4999, 0.3899], ["O", 0.7993, 0.9352, 0.1511], ["O", 0.344, 0.438, 0.7369], ["Ba", 0.6545, 0.6552, 0.6305], ["B", 0.3888, 0.9032, 0.2061], ["O", 0.6251, 0.7895, 0.8015], ["Ba", 0.2867, 0.3869, 0.5581], ["Ba", 0.5181, 0.8277, 0.9749], ["Ba", 0.9205, 0.9438, 0.9298], ["O", 0.8589, 0.4365, 0.1197], ["O", 0.2356, 0.7951, 0.6009], ["Ba", 0.6053, 0.3529, 0.3999], ["Ba", 0.6379, 0.0671, 0.1875], ["O", 0.0382, 0.5114, 0.6654], ["O", 0.7598, 0.3433, 0.8257], ["O", 0.5033, 0.1771, 0.3284], ["O", 0.4957, 0.3502, 0.5778], ["O", 0.1383, 0.4059, 0.4352], ["O", 0.834, 0.6131, 0.0917], ["O", 0.8122, 0.1343, 0.2872], ["O", 0.3727, 0.9673, 0.8896], ["B", 0.2445, 0.7176, 0.5385], ["B", 0.4215, 0.1522, 0.3719], ["O", 0.0066, 0.904, 0.7327], ["O", 0.7807, 0.3091, 0.3283], ["Ba", 0.2625, 0.3417, 0.8911], ["O", 0.3217, 0.5473, 0.4003], ["B", 0.809, 0.3617, 0.9184], ["O", 0.2298, 0.2341, 0.6878], ["B", 0.575, 0.3201, 0.0963], ["B", 0.0784, 0.5053, 0.7512], ["B", 0.7872, 0.8395, 0.1236], ["B", 0.5205, 0.4467, 0.9536], ["O", 0.7478, 0.7571, 0.1769], ["O", 0.1428, 0.5855, 0.3905], ["O", 0.5719, 0.5101, 0.54], ["O", 0.8517, 0.2605, 0.1676], ["B", 0.3502, 0.0601, 0.9012], ["Ba", 0.0317, 0.497, 0.0183], ["O", 0.8103, 0.5442, 0.5511], ["B", 0.8, 0.4406, 0.8018], ["B", 0.6616, 0.0807, 0.456], ["O", 0.423, 0.4465, 0.295]]}, "structure_after_r2scan": {"lattice_angstrom": [[13.199, 1.582, -0.013], [1.582, 12.066, -0.614], [-0.013, -0.614, 12.396]], "sites_fractional": [["B", 0.8113, 0.1917, 0.2814], ["O", 0.67, 0.6389, 0.0946], ["O", 0.4592, 0.4649, 0.8849], ["O", 0.87, 0.4619, 0.7563], ["O", 0.015, 0.0395, 0.4435], ["O", 0.6269, 0.0756, 0.8207], ["B", 0.3598, 0.5108, 0.3099], ["B", 0.4664, 0.371, 0.1829], ["O", 0.0949, 0.1633, 0.8867], ["Ba", 0.6498, 0.2552, 0.7231], ["O", 0.3314, 0.7225, 0.0199], ["O", 0.7331, 0.412, 0.6469], ["Ba", 0.238, 0.9903, 0.4619], ["Ba", 0.9046, 0.4365, 0.4086], ["Ba", 0.1937, 0.7599, 0.1879], ["O", 0.3317, 0.5704, 0.2206], ["O", 0.4968, 0.4985, 0.7065], ["Ba", 0.9505, 0.6906, 0.6247], ["Ba", 0.8929, 0.8921, 0.3515], ["O", 0.0052, 0.7976, 0.8385], ["B", 0.0532, 0.5936, 0.3876], ["B", 0.2812, 0.7275, 0.9322], ["O", 0.5607, 0.3, 0.1597], ["O", 0.8892, 0.9063, 0.5687], ["B", 0.1144, 0.2304, 0.9624], ["B", 0.4231, 0.4792, 0.7762], ["O", 0.2207, 0.0762, 0.6697], ["O", 0.835, 0.6829, 0.0479], ["O", 0.0188, 0.985, 0.0145], ["O", 0.6875, 0.9496, 0.409], ["O", 0.5643, 0.5283, 0.0159], ["O", 0.0632, 0.7222, 0.0171], ["Ba", 0.1381, 0.947, 0.796], ["O", 0.2891, 0.9283, 0.2443], ["B", 0.8057, 0.4703, 0.6595], ["B", 0.654, 0.5344, 0.0693], ["O", 0.6776, 0.119, 0.5457], ["O", 0.0964, 0.475, 0.8725], ["O", 0.9125, 0.3944, 0.9358], ["B", 0.0165, 0.9621, 0.1109], ["B", 0.0367, 0.7586, 0.9266], ["O", 0.2296, 0.526, 0.0717], ["B", 0.5005, 0.4391, 0.5973], ["O", 0.5778, 0.7662, 0.4639], ["O", 0.7256, 0.4373, 0.0929], ["O", 0.5812, 0.3263, 0.97], ["B", 0.314, 0.5023, 0.1273], ["B", 0.0012, 0.1455, 0.4659], ["O", 0.1362, 0.3015, 0.0343], ["O", 0.5807, 0.9636, 0.964], ["B", 0.885, 0.2462, 0.1215], ["B", 0.902, 0.9742, 0.648], ["B", 0.5117, 0.8532, 0.4408], ["B", 0.8143, 0.45, 0.1466], ["O", 0.8819, 0.2213, 0.0092], ["B", 0.2205, 0.1788, 0.6945], ["O", 0.3962, 0.4037, 0.1032], ["O", 0.2335, 0.7393, 0.8458], ["B", 0.5962, 0.026, 0.8933], ["B", 0.7701, 0.6558, 0.1354], ["B", 0.7173, 0.7701, 0.803], ["O", 0.4393, 0.9369, 0.4215], ["B", 0.2129, 0.6421, 0.4137], ["O", 0.9993, 0.2487, 0.4883], ["O", 0.1746, 0.6597, 0.5293], ["O", 0.3177, 0.1871, 0.4429], ["O", 0.6738, 0.1559, 0.0448], ["O", 0.2388, 0.7559, 0.4196], ["O", 0.4676, 0.9116, 0.1678], ["O", 0.0265, 0.929, 0.2045], ["O", 0.7898, 0.815, 0.785], ["O", 0.3733, 0.1339, 0.8967], ["O", 0.9576, 0.6661, 0.4043], ["O", 0.8211, 0.8923, 0.0906], ["O", 0.3304, 0.4678, 0.7512], ["Ba", 0.6099, 0.63, 0.6082], ["B", 0.38, 0.9224, 0.2117], ["O", 0.6427, 0.724, 0.8136], ["Ba", 0.2503, 0.4137, 0.5548], ["Ba", 0.5076, 0.7809, 0.981], ["Ba", 0.8313, 0.0021, 0.9256], ["O", 0.8925, 0.3559, 0.1594], ["O", 0.1792, 0.8574, 0.5973], ["Ba", 0.6112, 0.2946, 0.4083], ["Ba", 0.6334, 0.0155, 0.1952], ["O", 0.0791, 0.5065, 0.676], ["O", 0.8321, 0.2928, 0.8335], ["O", 0.4863, 0.1545, 0.3384], ["O", 0.4954, 0.3296, 0.5917], ["O", 0.081, 0.4864, 0.4168], ["O", 0.8285, 0.5534, 0.1843], ["O", 0.769, 0.1072, 0.3049], ["O", 0.347, 0.936, 0.8941], ["B", 0.1963, 0.7668, 0.5278], ["B", 0.4033, 0.1659, 0.3921], ["O", 0.9167, 0.0339, 0.7325], ["O", 0.7923, 0.2973, 0.3332], ["Ba", 0.2939, 0.3539, 0.906], ["O", 0.3064, 0.5436, 0.4027], ["B", 0.8781, 0.2943, 0.9352], ["O", 0.2228, 0.2812, 0.7138], ["B", 0.6103, 0.2564, 0.0559], ["B", 0.0876, 0.4879, 0.7736], ["B", 0.8104, 0.7913, 0.1072], ["B", 0.5346, 0.4379, 0.9585], ["O", 0.7584, 0.7665, 0.1986], ["O", 0.1327, 0.6356, 0.3364], ["O", 0.521, 0.4931, 0.5144], ["O", 0.8786, 0.1662, 0.184], ["B", 0.3604, 0.0353, 0.8957], ["Ba", 0.0307, 0.5231, 0.0698], ["O", 0.821, 0.5495, 0.5956], ["B", 0.8705, 0.3919, 0.8296], ["B", 0.6817, 0.0329, 0.4789], ["O", 0.4397, 0.4118, 0.2902]]}, "run_times": ["r²SCAN and HSE06 on the channel's crystal in our DFT code (4 atoms): 11 s on 16 vCPUs (Intel Xeon).", "melt, quench and vibrations of the glass with PET-MAD, 6 runs (115 atoms): 1,109 to 2,921 s each on 4 vCPUs (AMD EPYC, Intel Xeon).", "r²SCAN relaxation of the glass in our DFT code, 6 runs (115 atoms): 642 to 1,102 s each on 16 vCPUs (AMD EPYC, Intel Xeon).", "levels of the glass in our DFT code, once with HSE06 and twice with dielectric-dependent PBE0, 6 runs (115 atoms): 275 to 688 s each on 16 vCPUs (AMD EPYC, Intel Xeon).", "melt and quench of the insulator on the channel with PET-MAD, 10 runs (299 atoms): 815 to 1,498 s each on 16 vCPUs (AMD EPYC, Intel Xeon).", "r²SCAN relaxation of the stack in our DFT code, 10 runs (389 atoms): 506 to 1,029 s each on 16 vCPUs (AMD EPYC, Intel Xeon)."]}